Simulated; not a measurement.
{"film": "amorphous SiO₂", "guest": "Tl", "method": "Plane-wave PAW DFT in our DFT code, at Γ, in fixed periodic cells with one added atom of the guest. Many starts were proposed by a learned potential, and r²SCAN found every structure here, with a cutoff of 330 eV, coarse grids and a held total spin. Energies are single points at those structures, with a free spin and the program's search for lower electronic states, in r²SCAN, r²SCAN+rVV10 and PBEsol at 570 eV, and in HSE06 and DD-PBE0 at 510 eV. (The cutoffs are smooth, and the program's warnings quote their upper ends, 10% higher.) Another method may prefer another site, spin or path than r²SCAN's. DD-PBE0 is PBE0 with 1/ε∞ of exact exchange, here 0.47. A full shell with a wide gap was tested for a magnetic state only in r²SCAN. There is no spin–orbit coupling, and no thermal or zero-point term. A cell's highest filled and lowest empty Kohn–Sham levels are given where they lie at the guest, shifted for its images, which can put them outside the gap.", "cells": "The film is modelled by 6 periodic cells, with no surface, which were chosen from 12 for a low energy, a wide gap and few dangling bonds. First the learned potential PET-MAD-S 1.6 quenched them from the melt at a median rate of about 80 K/ps, with springs to keep hot anions from pairing. r²SCAN, in an earlier build of our DFT code, then aged each by keeping whichever of over 100 local disturbances lowered it, and r²SCAN+rVV10 relaxed it to zero stress. This record uses 4 of them.", "check_against_measurements": "We found no measured energy of solution or charge level to check these against. Ten ions' bonds in silica, two silicate glasses and As₂Se₃ were a mean of 3.7% from those in X-ray absorption, and mostly too long, which missed our mark of 3%. The measured ions have compensating charges nearby, which these lack, and six are in a glass of another composition.", "known_errors": "Cells scatter by a median 0.14 eV, and in 10 trials another seed's first search moved the stablest energy by a mean of 0.15 eV (each about 6% of a typical one), and at worst by 0.65 eV. In cells four times as large, 9 energies at charge +1 moved by a mean of 0.02 eV (about 1%), 16 at +2 by 0.10 eV (2%), and 10 at higher charges by 0.25 eV (5%), and at worst by 0.53 eV. About a tenth of charged sites have a potential that is centred away from the guest, and can be further off. VASP's r²SCAN, at the same structures, differed from 21 energies of solution by a mean of 0.04 eV (1.5%). A search twice as hard found a site over 0.1 eV lower for 16 of 81 charges, and ended that much higher for 3. Real films have rarer and deeper sites, and other defects, than a few small cells do, and their density may differ.", "film_alone": {"atoms_in_a_cell": {"O": 72, "Si": 36}, "density_g_per_cm3": 2.24, "r²SCAN_permittivity_at_Γ_as_a_median_of_three_cells": {"static": 3.82, "optical": 2.14}, "gap_at_Γ_eV": {"r²SCAN": 6.39, "r²SCAN+rVV10": 6.27, "PBEsol": 5.66, "HSE06": 7.5, "DD-PBE0": 10.58}}, "definitions": "An energy of solution is that of moving one atom from its own crystal (hcp Tl, relaxed in each semilocal method on a dense mesh), or from the vacuum, to the lowest site found in a cell. Any electrons go to or from the middle of that method's gap. A real contact sets another Fermi level, and each eV higher adds the charge × 1 eV, so a negative energy needn't mean that the metal dissolves. A charge is the whole cell's, and needn't be the guest's oxidation state. Its images are corrected by Kumagai and Oba's scheme. Charges from 0 to +3 were tried. A learned potential relaxed over 100 starts in a cell, in its voids and its bonds, and at each charge r²SCAN relaxed the lowest few and some others. The guest replaces no atom, so a slow reaction with the film could end lower. A charge has values only if r²SCAN leaves no loose electron, hole or spin in the film in at least half of the cells, though the film's own bonds may take up or give a pair of electrons. A level under 0 or over the gap lies in a band. Two of the film's atoms count as bonded up to 0.33 Å over their covalent radii's sum, unless both are Si, Ge, B or P and they share two or more N, O or C neighbours. A bond is listed as broken or made only if their distance also changes by over 0.5 Å, and a metal's contacts with metals, Si or Ge aren't listed.", "stablest_charge_at_mid-gap": {"r²SCAN": "+1", "r²SCAN+rVV10": "+1", "PBEsol": "+1", "HSE06": "+1", "DD-PBE0": "+1"}, "its_mean_energy_of_solution_eV": {"from_its_crystal": {"r²SCAN": -0.13, "r²SCAN+rVV10": -0.27, "PBEsol": 0.13}, "from_the_free_atom": {"r²SCAN": -2.21, "r²SCAN+rVV10": -2.62, "PBEsol": -2.26, "HSE06": -2.22, "DD-PBE0": -2.53}}, "references'_moments_μB": {"the_free_atom": 1.0}, "mean_charge_levels_over_the_valence_edge_eV": {"r²SCAN": {"+3/+1": -1.39, "+1/0": 5.09}, "r²SCAN+rVV10": {"+3/+1": -1.35, "+1/0": 5.06}, "PBEsol": {"+3/+1": -1.46, "+1/0": 4.84}, "HSE06": {"+3/+1": -0.62, "+1/0": 5.98}, "DD-PBE0": {"+3/+1": 1.18, "+1/0": 7.85}}, "methods_agree_on": {"the_stablest_charge": true, "the_sign_from_its_crystal": false, "the_sign_from_the_free_atom": true}, "by_charge": {"0": {"mean_from_its_crystal_eV": {"r²SCAN": 1.76, "r²SCAN+rVV10": 1.66, "PBEsol": 2.13}, "mean_from_the_free_atom_eV": {"r²SCAN": -0.32, "r²SCAN+rVV10": -0.69, "PBEsol": -0.25, "HSE06": 0.01, "DD-PBE0": 0.02}, "r²SCAN_lowest_sites": {"cell 1": {"from_its_crystal_eV": 1.86, "film's_bonds_changed": "none", "neighbours_Å": "none (the nearest is O at 2.92)", "guest's_Bader_charge_e": 0.15, "cell's_moment_μB": 1.0, "guest's_Hirshfeld_moment_μB": 0.65, "highest_filled_level": {"over_the_film's_valence_edge_eV": 5.85, "share_on_the_guest": 0.62}, "atoms_within_3.6_Å_of_the_guest_xyz": "O 2.46 1.54 -0.32; O -2.58 -1.05 -1.09; O 2.22 1.05 2.16; O -2.47 0.50 2.36; O -3.26 1.26 0.01; O 1.76 0.96 -2.90"}, "cell 2": {"from_its_crystal_eV": 1.81, "film's_bonds_changed": "none", "neighbours_Å": "none (the nearest is O at 3.28)", "guest's_Bader_charge_e": 0.15, "cell's_moment_μB": 1.0, "guest's_Hirshfeld_moment_μB": 0.68, "highest_filled_level": {"over_the_film's_valence_edge_eV": 5.59, "share_on_the_guest": 0.65}, "lowest_empty_level": {"over_the_film's_valence_edge_eV": 6.26, "share_on_the_guest": 0.58}, "atoms_within_3.6_Å_of_the_guest_xyz": "O 1.11 -0.85 -2.97; O -2.72 2.00 0.01; O -0.56 -2.82 -1.99; O -0.61 3.46 0.14"}, "cell 3": {"from_its_crystal_eV": 1.69, "film's_bonds_changed": "none", "neighbours_Å": "none (the nearest is O at 3.10)", "guest's_Bader_charge_e": 0.15, "cell's_moment_μB": 1.0, "guest's_Hirshfeld_moment_μB": 0.65, "highest_filled_level": {"over_the_film's_valence_edge_eV": 5.6, "share_on_the_guest": 0.62}, "atoms_within_3.6_Å_of_the_guest_xyz": "O 2.52 1.39 -1.13; O -1.21 0.37 -2.91; O -1.85 -0.79 2.60; O -3.25 0.27 0.70; O 1.24 -1.12 2.96"}, "cell 4": {"from_its_crystal_eV": 1.7, "film's_bonds_changed": "none", "neighbours_Å": "none (the nearest is O at 3.19)", "guest's_Bader_charge_e": 0.12, "cell's_moment_μB": 1.0, "guest's_Hirshfeld_moment_μB": 0.72, "highest_filled_level": {"over_the_film's_valence_edge_eV": 5.59, "share_on_the_guest": 0.68}, "atoms_within_3.6_Å_of_the_guest_xyz": "O -2.93 0.97 -0.77; O 2.45 -1.85 0.88; O -0.54 1.49 2.95; O 0.90 -3.10 -1.21"}}}, "+1": {"mean_from_its_crystal_eV": {"r²SCAN": -0.13, "r²SCAN+rVV10": -0.27, "PBEsol": 0.13}, "mean_from_the_free_atom_eV": {"r²SCAN": -2.21, "r²SCAN+rVV10": -2.62, "PBEsol": -2.26, "HSE06": -2.22, "DD-PBE0": -2.53}, "r²SCAN_lowest_sites": {"cell 1": {"from_its_crystal_eV": -0.12, "charge_correction_in_that_eV": 0.43, "film's_bonds_changed": "none", "neighbours_Å": "none (the nearest is O at 2.94)", "guest's_Bader_charge_e": 0.9, "cell's_moment_μB": 0, "lowest_empty_level": {"over_the_film's_valence_edge_eV": 4.75, "share_on_the_guest": 0.62}, "atoms_within_3.6_Å_of_the_guest_xyz": "O -2.05 -0.60 -2.02; O -2.36 -1.88 0.24; O -2.01 1.23 1.98; O 3.00 0.43 0.70; O 2.49 -1.97 -0.03; O 0.47 1.44 3.09; O -0.38 3.20 1.35; Si -0.85 2.22 2.57; O 2.84 1.29 -1.77"}, "cell 2": {"from_its_crystal_eV": -0.07, "charge_correction_in_that_eV": 0.41, "film's_bonds_changed": "none", "neighbours_Å": "none (the nearest is O at 2.82)", "guest's_Bader_charge_e": 0.87, "cell's_moment_μB": 0, "atoms_within_3.6_Å_of_the_guest_xyz": "O -2.14 -1.70 0.70; O 1.20 2.52 -0.85; O 1.63 -1.65 -1.79; O 2.17 -0.10 2.01; O -2.88 1.08 -0.64; O -0.82 -1.74 -2.50; O -1.42 0.77 -2.82; O -2.25 0.32 2.59; O 1.77 -2.53 1.57; Si -2.29 1.83 -1.97; Si 2.93 -1.42 1.44"}, "cell 3": {"from_its_crystal_eV": -0.19, "charge_correction_in_that_eV": 0.41, "film's_bonds_changed": "none", "neighbours_Å": "none (the nearest is O at 2.93)", "guest's_Bader_charge_e": 0.88, "cell's_moment_μB": 0, "lowest_empty_level": {"over_the_film's_valence_edge_eV": 5.11, "share_on_the_guest": 0.53}, "atoms_within_3.6_Å_of_the_guest_xyz": "O 0.17 -2.16 -1.97; O -2.09 -2.03 -0.67; O 2.10 -2.11 0.42; O -1.24 -1.28 2.55; O -1.40 0.82 -2.70; O -1.21 2.91 0.24; O -2.05 1.13 2.13; O -0.14 -3.27 1.41"}, "cell 4": {"from_its_crystal_eV": -0.13, "charge_correction_in_that_eV": 0.41, "film's_bonds_changed": "none", "neighbours_Å": "none (the nearest is O at 2.81)", "guest's_Bader_charge_e": 0.89, "cell's_moment_μB": 0, "lowest_empty_level": {"over_the_film's_valence_edge_eV": 4.94, "share_on_the_guest": 0.58}, "atoms_within_3.6_Å_of_the_guest_xyz": "O -1.43 1.88 1.52; O -2.40 1.43 -0.76; O 2.17 1.39 1.60; O -0.68 -1.87 2.29; O 2.15 -2.28 -0.61; O -1.50 -3.23 0.06; Si -2.60 2.39 0.52"}}}, "+3": {"mean_from_its_crystal_eV": {"r²SCAN": 9.05, "r²SCAN+rVV10": 8.7, "PBEsol": 8.7}, "mean_from_the_free_atom_eV": {"r²SCAN": 6.96, "r²SCAN+rVV10": 6.35, "PBEsol": 6.32, "HSE06": 6.52, "DD-PBE0": 5.68}, "r²SCAN_lowest_sites": {"cell 1": {"from_its_crystal_eV": 9.13, "charge_correction_in_that_eV": 3.36, "film's_bonds_changed": {"broken": {"Si–O": 1}, "made": {"Si–O": 1}}, "neighbours_Å": "O 2.05, O 2.35, O 2.36, O 2.41, O 2.55, O 2.56", "guest's_Bader_charge_e": 1.77, "cell's_moment_μB": 0, "lowest_empty_level": {"over_the_film's_valence_edge_eV": -1.2, "share_on_the_guest": 0.44}, "atoms_within_3.6_Å_of_the_guest_xyz": "O -0.30 -1.96 -0.51; O 2.32 -0.41 -0.03; O 0.03 1.22 -2.02; O 1.01 -0.65 2.09; O -1.47 -0.64 1.99; O 0.37 2.53 0.04; Si -0.35 2.73 -1.43; Si 2.51 -1.04 1.51; Si -0.28 -0.76 3.15; O -2.33 -0.89 -2.23; O 2.18 -0.18 -2.55; O -3.16 -1.32 0.18; Si 0.92 0.49 -3.30; Si 3.28 -0.03 -1.37"}, "cell 2": {"from_its_crystal_eV": 8.63, "charge_correction_in_that_eV": 3.46, "film's_bonds_changed": {"broken": {"Si–O": 1}, "made": {"Si–O": 1}}, "neighbours_Å": "O 2.01, O 2.17, O 2.28, O 2.34", "guest's_Bader_charge_e": 1.73, "cell's_moment_μB": 0, "lowest_empty_level": {"over_the_film's_valence_edge_eV": -0.85, "share_on_the_guest": 0.43}, "atoms_within_3.6_Å_of_the_guest_xyz": "O -0.55 -1.70 0.92; O 1.24 -0.10 -1.77; O 0.89 0.92 1.89; O -0.72 2.18 0.44; O -0.59 -1.90 -1.97; Si -0.16 2.22 2.06; Si 0.33 -0.97 -2.95; Si 2.96 -0.11 -1.52; Si -0.85 -2.15 2.44; O 3.23 -1.20 -0.39; O 1.16 -3.33 -0.71"}, "cell 3": {"from_its_crystal_eV": 9.65, "charge_correction_in_that_eV": 3.59, "film's_bonds_changed": "none", "neighbours_Å": "O 2.12, O 2.17, O 2.22, O 2.29, O 2.53", "guest's_Bader_charge_e": 1.71, "cell's_moment_μB": 0, "lowest_empty_level": {"over_the_film's_valence_edge_eV": -0.98, "share_on_the_guest": 0.4}, "atoms_within_3.6_Å_of_the_guest_xyz": "O -0.78 1.80 0.80; O -1.15 -1.18 -1.42; O 0.74 -1.39 1.56; O 2.08 0.87 -0.37; O 1.30 -0.98 -1.94; O -2.72 0.50 -0.36; Si 2.66 -0.50 -1.15; Si -2.50 1.52 0.90; Si -0.08 -1.42 -2.73; O -1.71 -2.08 1.67; Si -2.83 -0.92 -1.21; O -0.49 1.91 -2.58; Si 1.86 -2.52 0.89; O 2.89 -1.56 0.06; Si -0.50 -1.83 2.69; Si 0.29 2.87 1.67; O 1.02 -3.31 -0.24; O -2.53 0.75 2.27; Si 2.37 2.55 -0.51; O 1.58 3.13 0.75"}, "cell 4": {"from_its_crystal_eV": 8.78, "charge_correction_in_that_eV": 3.24, "film's_bonds_changed": {"broken": {"Si–O": 1}, "made": {"Si–O": 1}}, "neighbours_Å": "O 1.99, O 2.10, O 2.43, O 2.48", "guest's_Bader_charge_e": 1.73, "cell's_moment_μB": 0, "lowest_empty_level": {"over_the_film's_valence_edge_eV": -0.46, "share_on_the_guest": 0.41}, "atoms_within_3.6_Å_of_the_guest_xyz": "O 0.82 1.04 -1.48; O -0.42 -0.95 1.83; O -1.87 -0.81 -1.32; O -1.22 1.81 1.19; O 3.02 0.23 -0.10; O 1.23 2.68 0.99; O 2.26 -1.96 0.94; Si 0.10 2.36 2.06; O 0.70 1.09 2.89; Si 0.02 2.04 -2.48; O -2.05 -2.57 0.65; Si -1.10 -2.53 1.92; O -1.40 1.34 -2.75; Si 0.13 -0.32 3.37; Si -2.51 -2.32 -0.87; O 0.71 -3.40 -0.72; Si -2.43 0.07 -2.65"}}}}, "charges_with_no_value": {"+2": "In r²SCAN a hole lies in the film, or in a new bond between its anions, in most or all of the cells."}, "run_times": ["the guest's starting places, by geometry alone, 4 runs: 11 to 12 s each on 4 vCPUs (Intel Xeon).", "relaxations with a learned potential, and not DFT, 32 runs (109 atoms): 4 to 30 s each on one shared H100.", "relaxations at each charge, in r²SCAN at the searches' cutoff, in our DFT code, 4 runs (109 atoms): 1,395 to 2,021 s each on 8 vCPUs (AMD EPYC 9755, Intel Xeon).", "single points in r²SCAN, then r²SCAN+rVV10, then PBEsol, with the search for lower states, in our DFT code, 16 runs (108 to 109 atoms): 39 to 238 s each on 8 vCPUs (AMD EPYC, Intel Xeon).", "single points in HSE06, then DD-PBE0, with the search for lower states, in our DFT code, 4 runs (108 atoms): 13 to 14 s each on one H200.", "single points in HSE06, then DD-PBE0, with the search for lower states, in our DFT code, 12 runs (109 atoms): 14 to 41 s each on one H100.", "relaxations of the film with the guest taken out, in r²SCAN at the searches' cutoff, in our DFT code, 4 runs (108 atoms): 402 to 679 s each on 4 vCPUs (Intel Xeon).", "single points in r²SCAN, with the search for lower states, in our DFT code (108 atoms): 37 s on 8 vCPUs (AMD EPYC).", "the free atom in r²SCAN, in our DFT code (1 atoms): 1,729 s on 8 vCPUs (Intel Xeon).", "the free atom in r²SCAN+rVV10, in our DFT code (1 atoms): 663 s on 8 vCPUs (AMD EPYC).", "the free atom in PBEsol, in our DFT code (1 atoms): 1,357 s on 8 vCPUs (Intel Xeon).", "the free atom in HSE06, in our DFT code (1 atoms): 475 s on 8 vCPUs (Intel Xeon).", "the free atom in DD-PBE0, in our DFT code (1 atoms): 623 s on 8 vCPUs (Intel Xeon).", "the guest's own crystal, relaxed in r²SCAN, in our DFT code (2 atoms): 27 s on 8 vCPUs (AMD EPYC).", "the guest's own crystal, relaxed in r²SCAN+rVV10, in our DFT code (2 atoms): 35 s on 8 vCPUs (Intel Xeon).", "the guest's own crystal, relaxed in PBEsol, in our DFT code (2 atoms): 21 s on 8 vCPUs (Intel Xeon)."]}